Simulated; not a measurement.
{"property": "migration barrier of a dopant or an impurity", "host": "GaN", "host_structure": "wurtzite", "guest": "Cr", "defect": "interstitial Cr", "charge": 3, "unpaired_electrons": 3, "choice_of_charge": "A rough first look in r²SCAN tried the charges +3, +2, +1 and 0. This one was taken as the lowest of those over part of the gap. It needn't be the stable one at a given Fermi level.", "definition": "The highest point of the lowest path that was found on which the guest can travel without end in at least one direction, counted from the defect's lowest form (a form is a relaxed local minimum), at a fixed charge and spin. As for diffusion in equilibrium, the path needn't pass through that form, though a guest that starts there has to get out of it first. The guest may take a host atom's site while that atom stays beside it (within 3.3 Å for the lowest form, unless the path has a lower one, and about 4.7 Å on the way, or 0.3 Å more in the larger cell). It leaves out the energy to form the defect, and any trapping at others.", "method": "Plane-wave PAW DFT in our DFT code, on the host's r²SCAN lattice, with the supercell fixed and all atoms free. Forms were relaxed from many starts and joined by climbing-image elastic bands, in r²SCAN at 420 eV, in 96 sites with one mean-value k-point. The search then went on from its low forms and hops in 300 sites with one mean-value k-point. In all it took 77 relaxations and 63 bands in r²SCAN. r²SCAN's barrier is from single points on the deciding structures, at 520 eV with 2×2×2 k-points. HSE06's adds to each of those the change from r²SCAN to HSE06 in the 96-site cell, where both relaxed the forms and the bands. HSE06 had no search of its own. The number of unpaired electrons was held, and a path on which it changes could be lower. A charged cell has a uniform background, and no correction, which would nearly cancel in a barrier. There is no zero-point, thermal, spin–orbit or added dispersion term.", "known_errors": "Against measured barriers of interstitials, r²SCAN missed 13 in covalent semiconductors, mostly silicon, by 0.11 eV on average (at worst 0.75 too low); 5 of H, Li and He in TiO₂, SnO₂ and In₂O₃ by 0.42 eV on average (at worst 1.15 too low); and 10 loosely measured ones, most in nitrides, by 0.43 eV on average (at worst 1.15 too low). HSE06 did about as well. None was of a halogen or in HfO₂, ZrO₂ or Al₂O₃, and a measured barrier can include trapping or be along a harder direction. The search can miss a lower form or path. A second one, with other random starts and twice the effort, moved 3 of 97 barriers by over 0.1 eV. VASP, on the same structures, came within 0.02 eV of 18 r²SCAN barriers of closed-shell defects in hosts with a gap, on average, and 0.11 at worst.", "migration_barrier_eV": {"r2SCAN": 2.17, "HSE06": 2.16}, "r2SCAN_barrier_is_for_travel": "within the (0 0 1) plane", "directions": {"about": "These are r²SCAN's as relaxed, and those by extent count from form A. Directions and planes are in the conventional cell, and stand for their equivalents, which together may span more dimensions than one path does. All but the lowest had a lighter search, and so are upper bounds.", "r2SCAN_barriers_by_extent_of_travel_eV": {"within the (0 0 1) plane": 2.17, "in all three dimensions": 2.41}}, "path": {"about": "Structures and energies here are r²SCAN's as relaxed, before the final single points, and energies count from form A. A letter stands for all of a form's copies by symmetry, and a hop may be taken either way. Up to five of the lowest forms are listed, with those on the path. Other atoms than those named may lie well off their sites.", "forms": {"A": {"r2SCAN_energy_eV": 0.0, "is": "Cr between the sites. Nearest to the guest are 3 N at 2.03 to 2.04 Å, 3 N at 2.27 Å and 3 Ga at 2.34 Å."}, "B": {"r2SCAN_energy_eV": 1.83, "is": "Cr 0.9 Å from a site of Ga, with a displaced Ga atom 2.5 Å from it. Nearest to the guest are 4 N at 1.84 to 2.15 Å."}, "C": {"r2SCAN_energy_eV": 1.85, "is": "Cr 0.3 Å from a site of Ga, with a displaced Ga atom 2.4 Å from it. Nearest to the guest are 4 N at 1.86 to 2.15 Å."}, "D": {"r2SCAN_energy_eV": 2.38, "is": "Cr between the sites. Nearest to the guest are 1 N at 1.74 Å and 3 N at 2.01 Å."}, "E": {"r2SCAN_energy_eV": 2.39, "is": "Cr on a site of Ga, with a displaced Ga atom 2.5 Å from it. Nearest to the guest are 4 N at 1.91 to 2.05 Å."}}, "hops": [{"hop": 1, "between": ["A", "B"], "largest_moves": "Cr by 1.9 Å and Ga by 1.6 Å", "r2SCAN_energies_along_it_eV": [0.0, 0.51, 1.49, 2.04, 2.17, 1.94, 1.83], "is_the_highest": true, "its_moments_or_occupations_change_on_the_way": true}], "a_sequence_of_hops_that_repeats": [1, 1], "at_the_highest_saddle": "Nearest to the guest are 3 N at 1.81 to 1.92 Å."}, "r2SCAN_as_relaxed_by_sites_in_the_supercell_eV": {"96": 2.18, "300": 2.17, "96, for the larger cell's form and saddle": 2.17}, "structures": {"about": "The cells are the host's r²SCAN ones. The atoms are those within 4.5 Å of the guest, in Å from it, as r²SCAN relaxed them. The saddle needn't lie beside the lowest form.", "space_group": "P6_3mc (186)", "conventional_cell_ang": [[3.183, 0.0, 0.0], [-1.591, 2.757, 0.0], [0.0, 0.0, 5.183]], "supercell_ang": [[0.0, 0.0, 15.55], [15.915, 0.0, 0.0], [-7.957, 13.783, 0.0]], "lowest_form": ["Cr 0.00 0.00 0.00", "N 0.00 1.76 1.03", "N 1.52 -0.88 1.03", "N -1.52 -0.88 1.03", "N 1.53 0.88 -1.42", "N -1.53 0.88 -1.42", "N 0.00 -1.77 -1.42", "Ga 0.00 2.11 -1.02", "Ga 1.82 -1.05 -1.02", "Ga -1.82 -1.05 -1.02", "Ga 1.69 0.97 1.82", "Ga -1.69 0.97 1.82", "Ga 0.00 -1.95 1.82", "Ga 3.20 1.85 -0.84", "Ga -3.20 1.85 -0.84", "Ga 0.00 -3.70 -0.84", "N 3.21 1.85 1.10", "N -3.21 1.85 1.10", "N 0.00 -3.70 1.10", "Ga 1.59 0.92 -3.47", "Ga -1.59 0.92 -3.47", "Ga 0.00 -1.84 -3.47", "Ga 0.00 3.71 1.73", "Ga 3.21 -1.85 1.73", "Ga -3.21 -1.85 1.73", "N 0.00 3.84 -1.57", "N 3.32 -1.92 -1.57", "N 1.59 0.92 3.72", "N -1.60 0.92 3.72", "N -3.32 -1.92 -1.57", "N 0.00 -1.84 3.72", "N 0.00 1.85 -4.05", "N 1.60 -0.93 -4.05", "N -1.60 -0.93 -4.05"], "highest_saddle": ["Cr 0.00 0.00 0.00", "N -1.41 -1.04 0.44", "N 0.43 1.76 0.64", "N 0.33 -0.05 -1.89", "N 2.01 -0.89 0.61", "Ga 1.37 0.41 1.92", "Ga -1.51 -1.10 -1.58", "Ga 0.38 1.97 -1.53", "Ga 2.07 -0.99 -1.42", "Ga -2.90 -0.02 1.21", "Ga -1.25 2.74 1.26", "Ga -1.23 -2.83 1.23", "N -2.80 1.80 0.57", "N 0.42 0.00 3.42", "N -2.92 0.00 -2.08", "Ga 1.97 -2.79 1.26", "N -1.25 2.76 -2.02", "Ga -2.84 1.82 -1.38", "Ga 2.07 2.86 1.21", "N 0.38 -3.68 0.58", "N -1.25 -2.88 -2.07", "Ga 3.76 -0.03 1.17", "N 1.96 -2.79 -2.00", "N 2.00 2.76 -2.02", "Ga 0.37 -3.72 -1.37", "Ga 0.34 -0.03 -4.01", "N 3.58 1.82 0.58", "N 3.58 -0.01 -2.01", "Ga -1.24 -0.96 3.82", "N -2.81 -0.03 3.15", "Ga 3.59 1.83 -1.39", "N -1.22 2.73 3.20", "N -1.22 -2.78 3.17", "Ga 0.32 1.89 3.97"]}, "warnings_in_any_run_including_those_set_aside": {"cutoff_below_recommended": "The cutoff of 420 eV is below the recommended 500 eV.", "changed_orbitals": "An atom's p, d or f electrons moved to other orbitals or atoms between two SCF runs.", "neb_electronic_states": "The barrier may be based on energies from two different electronic states.", "neb_end_point": "The first end point is at least 1.827 eV higher than another geometry on the same side of the energy maximum, so the barrier from this end point is underestimated."}, "run_times": ["a first look at one charge, with several r²SCAN relaxations side by side, in our DFT code (97 atoms): 753 s on 16 vCPUs (AMD EPYC).", "a stretch of the search, which is many r²SCAN relaxations and elastic bands, in our DFT code, 4 runs (97 atoms): 4,552 to 7,106 s each on 16 vCPUs (AMD EPYC).", "r²SCAN single point, in our DFT code, 4 runs (97 atoms): 25 to 48 s each on 16 vCPUs (AMD EPYC).", "a stretch of the search, which is many r²SCAN relaxations and elastic bands, in our DFT code, 2 runs (301 atoms): 4,521 to 7,255 s each on 32 vCPUs (AMD EPYC).", "r²SCAN single point, at the higher cutoff and on the finer mesh, in our DFT code, 2 runs (301 atoms): 640 to 1,172 s each on 16 vCPUs (AMD EPYC).", "r²SCAN single point, at the higher cutoff and on the finer mesh, in our DFT code (301 atoms): 651 s on 32 vCPUs (AMD EPYC).", "relaxations in r²SCAN and then in HSE06, in our DFT code (97 atoms): 252 s on 16 vCPUs (AMD EPYC).", "elastic bands in r²SCAN and then in HSE06, with their ends' relaxations, in our DFT code (97 atoms): 1,683 s on 16 vCPUs (AMD EPYC).", "HSE06 single point, in our DFT code (97 atoms): 214 s on 16 vCPUs (AMD EPYC)."]}